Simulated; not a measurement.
{"formula": "Hf3ZrO8", "space_group": "I-42m", "property": "point defect", "of": {"defect": "Al on Zr's site"}, "method": {"name": "r²SCAN supercell at one k-point, searched from several starting structures in PBEsol, corrected for its size, and set against HSE06's band edges, with the energies of the states that are stable or nearly so from a larger supercell of 144 atoms", "program": "VASP 6.6.1, with our DFT code for the band edges and the permittivity, and pydefect 0.10.1 for the correction", "known_error": "Twenty-four acceptors' levels were 0.26 eV from measured ones on average, and mostly too deep; formation energies were 0.5 eV off for Schottky and Frenkel pairs, nearly all in halides, and a like calculation of neutral oxygen vacancies was 0.8 eV off; those tests had no larger supercell, with which 21 acceptors' error fell from 0.22 to 0.16 eV."}, "notes": ["Charges from +1 to −1 were calculated, in a supercell of 60 atoms whose images lie 9.6 Å apart. There, at one mean-value k-point, away from Γ, VASP relaxed eleven defect structures with PBEsol, and then, with r²SCAN, the best at each charge that the defect held. A relaxation stops, often at its first step in the second functional, once it is predicted to gain under 4 meV more in the first or 8 meV in the second, and that gain is counted. One that runs out of steps may have up to 50 meV left. The size correction (after Kumagai and Oba) uses a static permittivity of 17 to 129 by axis.", "This Al has no valence electron left to give once the defect's charge is −1, so at +1 the further holes are on the host's atoms, some of which may have formed a new bond. Only the nearest neighbours are listed, so longer bonds may be left out. HSE06 often makes so wide a gap too narrow, by a few tenths of an eV or, in the widest, by over 2 eV, so levels may lie further from one edge or both than is given, and one just inside the true gap may be missed. The edges' error also passes into the formation energies of charged states, and of those with a shallow or localised carrier.", "The remaining notes are on the crystal's structure and ground state.", "The gap in r²SCAN is typically 20 to 30% too narrow, by our tests."], "caution": "Some of these results are doubtful; see the notes after them.", "values": {"host_band_gap_eV": 6.15, "stable_charges": [1, -1], "transition_levels": [{"charges": "+1/-1", "above_valence_band_eV": 1.37, "below_conduction_band_eV": 4.78}], "formation_energy_with_fermi_level_at_valence_band_top_eV": {"+1": 0.65, "0": 2.42, "-1": 3.39}, "formation_energy_with_fermi_level_in_mid_gap_eV": 0.32, "growth_for_these_energies": {"favours_the_defect": "most", "chemical_potentials_from_elements_at_0_K_eV": {"Al": -6.62, "Zr": -9.03}, "in_equilibrium_with": ["the phases into which the crystal would decompose, in its place", "O₂ gas at 1000 K and 1 bar", "solid HfO₂ from the Materials Project", "solid Al₂O₃ from the Materials Project"]}, "capture_of_a_carrier": {"charge_before": 0, "captures": "electron", "zero_phonon_line_eV": 5.18, "relaxation_energy_eV": 1.89, "mean_phonon_energy_meV": 49, "huang_rhys_factor": 38.4, "classical_barrier_to_nonradiative_capture_eV": 1.43, "emission_peak_if_radiative_eV": 3.29, "emission_width_at_300_K_eV": 0.84}}, "structure": {"cell": {"a": 5.067, "c": 10.419}, "sites": [["Hf", "2a", 0, 0, 0], ["Hf", "4d", 0, 0.5, 0.25], ["Zr", "2b", 0, 0, 0.5], ["O", "8i", 0.2487, 0.2487, 0.0985], ["O", "8i", 0.2498, 0.2498, 0.3478]], "relaxed_in": "r²SCAN", "starting_structure": "an ordered model of a disordered alloy, made by putting other elements into a structure from the Materials Project or the Crystallography Open Database and relaxing it with the learned potential PET-OMat"}, "ground_state": {"method": "r²SCAN", "program": "our DFT code", "energy_above_hull_meV_per_atom": 43, "magnetic_order": "none"}, "notes_on_the_results": {"notes": ["Aligned by the mean electrostatic potential, HSE06's valence-band top lies 0.68 eV below r²SCAN's, and its conduction-band bottom 0.45 eV above r²SCAN's, whose gap is 5.02 eV with the supercell's settings. These values leave out spin–orbit coupling, which hardly changes the ground state's gap. Unless it is said below, a deep level stays put while those edges move, so its depth changes by that edge's shift.", "With r²SCAN, VASP also relaxed the states that are stable or nearly so in a larger supercell, of 144 atoms whose images lie 11.9 Å apart, and corrected them likewise. That changed their energies by −0.17 eV at +1, −0.15 eV at 0 and 0.00 eV at −1. The results include those changes, while the structures, the relaxation that follows a capture and any other state's energy are the first cell's. Counting from the valence-band top, the first cell alone gave (+1/−1) at 1.29 eV.", "The level (+1/−1) takes more than one electron at once (negative U), and there the charge 0 lies 0.40 eV higher.", "At a charge of −1, it has 4 O at 1.85 Å, where Zr had 8 O at 2.07 to 2.39 Å (of which 4 O are now 2.62 to 2.67 Å away). At a charge of +1, it has 6 O at 1.82 to 2.50 Å, where Zr had 8 O at 2.07 to 2.39 Å (of which 2 O are now 2.77 to 2.84 Å away), and lies 0.5 Å off the site, and one O atom has moved 1.2 Å off its site.", "These energies put the crystal 43 meV per atom above its competing phases of other formulas, so it is taken as level with them, which narrows the chemical potentials' range or fixes them.", "At a charge of 0 the defect can capture an electron from the conduction-band bottom, which frees 5.18 eV. The atoms then move, by 4.6 amu^½ Å in mass-weighted distance, and give 1.89 eV to phonons, so the emission peaks at 3.29 eV. Of that relaxation, 0.44 eV is the correction for the cell's size, mostly for the ions' polarisation beyond it. The motion and its forces are only those within the cell. By the forces that set off that motion, the phonons' mean energy is 49 meV, and so the Huang–Rhys factor is 38. That makes the band 0.72 eV wide at half its height in the cold, and 0.84 eV at 300 K. The two states' parabolas cross 1.4 eV up, which is the classical barrier to capture without light. Any error in HSE06's gap passes into these energies. This capture is at the level (0/−1), 0.97 eV above the valence-band top and 5.18 eV below the conduction-band bottom. That isn't among the levels above, since the state at a charge of 0 misses being stable by 0.40 eV where it comes nearest. In that state, with one unpaired electron and 85% of the atoms' spin on two O, it has 5 O at 1.83 to 2.19 Å, where Zr had 8 O at 2.07 to 2.39 Å (of which 3 O are now 2.62 to 2.80 Å away), and lies 0.3 Å off the site. Stiff modes rule the phonons' mean energy, so the Huang–Rhys factor is a lower bound. The electron is taken from its band's edge, though by this method it first traps itself in this crystal, by 0.68 eV, which would lower the zero-phonon line by as much. In our tests in GaN, this method's emission peaks were 0.15 to 0.9 eV too low.", "O₂ is taken as no richer than at 1000 K and 1 bar, and all else is at 0 K. With the Fermi level less than 2.76 eV below the conduction-band bottom its energy is below zero, so it would form until it had pushed the Fermi level back."]}, "run_times": {"this_property": ["Our DFT code, HSE06 single point with band energies (12 atoms, 75 k-points, bands at 6 k-points): 74 s on 16 vCPUs (AMD EPYC).", "Our DFT code, r²SCAN single point with band energies (12 atoms, 147 k-points, bands at 4 k-points): 9 s on 4 vCPUs (AMD EPYC).", "Our DFT code, r²SCAN DFPT Γ-point phonons, permittivity and Born charges with their ground state (12 atoms, 75 k-points, further k-points of its own for the field's response): 20 s on 16 vCPUs (AMD EPYC).", "pydefect, finite-size charge corrections, 13 runs: 2 to 4 s each on 4 vCPUs, summing to 31 s.", "Its runs, timed or not, include those on the perfect crystal, and any on an element, but not those behind its hull of competing phases."]}}